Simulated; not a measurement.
{"formula": "SrZrN2", "space_group": "I-42d", "property": "spin–orbit splittings at the band edges", "method": {"name": "r²SCAN with spin–orbit coupling", "program": "dft", "known_error": "In our tests on 11 semiconductors with no atom heavier than tellurium, r²SCAN's split-off energies were typically 5% under the measured ones (in Carrier and Wei, arXiv:cond-mat/0403409), while its gaps are usually too narrow, and its spin splittings have had only one test against measurement (Sakano et al., arXiv:1205.3005)."}, "notes": ["The bands, and so the gap, were made self-consistent with spin–orbit coupling, with no atom moved.", "Coordinates of k are in the reciprocal axes of the conventional cell.", "The remaining notes are on the crystal's structure and ground state.", "The gap in r²SCAN is typically 20 to 30% too narrow, by our tests."], "caution": "The crystal's structure or ground state is in some doubt; see the notes after the results.", "values": {"r²SCAN_gap_without_the_coupling_eV": 2.67, "r²SCAN_gap_with_the_coupling_eV": 2.65, "valence_top_at": "near k = (0.17, 0, 1)", "conduction_bottom_at": "Γ", "valence_spin_splitting_meV": 31, "conduction_spin_splitting_meV": 0, "conduction_spin_splitting_coefficient_α_eV_Å": "under 0.05"}, "structure": {"cell": {"a": 5.82, "c": 8.424}, "sites": [["Sr", "4a", 0, 0, 0], ["Zr", "4b", 0, 0, 0.5], ["N", "8d", 0.3197, 0.25, 0.125]], "relaxed_in": "r²SCAN", "starting_structure": "a calculated one from the Alexandria database"}, "ground_state": {"method": "r²SCAN", "program": "dft", "energy_above_hull_meV_per_atom": 79, "magnetic_order": "none"}, "notes_on_the_results": {"notes": ["Without the coupling, neither edge is a threefold level that lies clear of the other bands, so no split-off energy is given.", "Spins at the valence edge: the band's two branches lie 31 meV apart. The edge lies 0.180 Å⁻¹ from the zone-boundary point k = (0, 0, 1), where time reversal makes them meet, and 31 meV higher than the band there. At that point the level is fourfold, or nearly, so no one linear coefficient describes it. In the directions that were tried, a step of 0.004 Å⁻¹ parts the two levels nearest the gap as an α of up to 0.07 eV Å would, which doesn't count.", "Spins at the conduction edge: the band's two branches lie within 1 meV of each other. Near Γ they have no splitting that is linear in k, or one with a coefficient under 0.05 eV Å. The fit gives about 0.019, which is too small to be resolved here.", "The remaining notes are on the crystal's structure and ground state.", "The crystal lies 79 meV per atom above another structure of this formula, one from the Materials Project in space group P4/nmm.", "Another structure of this formula, one from the Materials Project in space group R-3m, lies 76 meV per atom below the crystal."]}, "run_times": {"this_property": ["r²SCAN+SOC single point with band energies (8 atoms, 75 k-points, with a search for the band edges over many further k-points): 29 s on 16 vCPUs (Intel Xeon)."]}}